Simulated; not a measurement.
{"material": "Al0.67Sc0.33N with La on 8.33% of the cation sites, stress-free", "series": ["Wurtzites with 4 La on cation sites, in a cell of 48 formula units, stress-free: the host changes", "Al0.67Sc0.33N with 4 X on cation sites, in a cell of 48 formula units, stress-free: the element X changes", "Al0.67Sc0.33N with n La on cation sites, in a cell of 48 formula units, stress-free: the number n changes"], "method": "Plane-wave PAW DFT in our DFT code, with static nuclei, in a neutral periodic cell of 48 formula units, Al28Sc16La4N48. Structures were searched with the learned potential PET-MAD, which also proposed the steps, and relaxed on r²SCAN+rVV10's forces at the k-point (¼, ¼, ¼). Values in r²SCAN, PBEsol and LDA are each relaxed again in that functional, on its own lattice, and HSE06's are single points on the r²SCAN+rVV10 structures. Energies, gaps and charges are taken on four k-points that include Γ, after a search for lower electronic states, which also tries spin in the main method, and in the others if the gap is narrow. A gap is between the last filled and the first empty level there, a defect's included. The smooth cutoff is centred at 570 eV, or 510 eV in HSE06. The cell's size and c/a are free, and it keeps its hexagonal or cubic shape. The cations are in one fixed quasi-random arrangement. Coordinations are Hoppe's effective ones, with their weighted bond lengths. The layered structure is the wurtzite's own cell, relaxed with each column's mean buckling held at zero, so it needn't be a minimum. Rock salt and zinc blende have a quasi-random arrangement of their own. Two cells' levels are lined up by the mean electrostatic potential at their N atoms. There is no vibrational, surface or interface energy.", "known_errors": ["The checks against measurements give mean differences, for r²SCAN+rVV10 unless another method is named. Our marks were set beforehand. A value's is in brackets, and changes between compositions or stresses have to be within 50% of their size, with 80% going the right way.", "The lattice constant a, against AlScN and GaScN films: 0.8% off on 13 values (mark 1%); the changes are 31% off; 9 of 9 go the right way. This met our marks.", "The ratio c/a, against AlScN, AlBN, GaScN and ZnMgO films: 0.9% off on 20 values (mark 1.5%); the changes are 33% off; 12 of 12 go the right way. This met our marks.", "The HSE06 gap, against AlScN, AlBN, AlYN and ZnMgO films: 12% off on 13 values (mark 10%); the changes are 39% off; 7 of 8 go the right way. This missed our marks.", "The dopant's share past which rock salt is lower than wurtzite, against where it first appears in films: 33% off on 4 values (mark 25%). This missed our marks. It's 49% against 35 to 40% in AlScN, 37% against 58% in ZnMgO, and 19% against 30% in AlCrN.", "Other dopants weren't checked, nor the effects of vacancies or strain.", "VASP's r²SCAN+rVV10 differs by 1% on 7 energies (of 339 meV per formula unit on average).", "In undoped crystals, on 33 energies (of 350 meV per formula unit on average), the differences from the RPA are 3% for r²SCAN+rVV10, 5% for r²SCAN, 9% for PBEsol, 6% for LDA and 4% for HSE06.", "A doped cell's stress-free phases are searched twice, the second time harder. So a lower form may remain.", "Another quasi-random arrangement of the dopants changed 36 energies between phases by 5% on average, and 27 meV per formula unit at most."], "energy_over_the_wurtzite_phase_meV_per_formula_unit": {"layered hexagonal (held flat)": {"r²SCAN+rVV10": 150.2, "r²SCAN": 157.9, "PBEsol": 111.6, "LDA": 108.2, "HSE06": 146.5, "methods_agree_on_the_sign": "yes"}, "rock salt": {"r²SCAN+rVV10": 220.8, "r²SCAN": 255.5, "PBEsol": 150.2, "LDA": 136.3, "HSE06": 233.5, "methods_agree_on_the_sign": "yes"}, "zinc blende": {"r²SCAN+rVV10": 120.6, "r²SCAN": 118.9, "PBEsol": 116.8, "LDA": 121.5, "HSE06": 124.1, "methods_agree_on_the_sign": "yes"}}, "lowest_of_these": {"r²SCAN+rVV10": "wurtzite", "r²SCAN": "wurtzite", "PBEsol": "wurtzite", "LDA": "wurtzite", "HSE06": "wurtzite"}, "changes": {"from": "AlN with Sc on 33.3% of the cation sites, stress-free", "the layered hexagonal (held flat) phase's energy over the wurtzite phase's, in meV per formula unit": {"r²SCAN+rVV10": 74.6, "r²SCAN": 71.6, "PBEsol": 70.9, "LDA": 77.2, "HSE06": 72.4, "methods_agree_on_the_sign": "yes"}, "the rock salt phase's energy over the wurtzite phase's, in meV per formula unit": {"r²SCAN+rVV10": 118.9, "r²SCAN": 108.1, "PBEsol": 123.8, "LDA": 133.0, "HSE06": 124.5, "methods_agree_on_the_sign": "yes"}, "the zinc blende phase's energy over the wurtzite phase's, in meV per formula unit": {"r²SCAN+rVV10": 17.0, "r²SCAN": 16.8, "PBEsol": 17.9, "LDA": 18.3, "HSE06": 17.2, "methods_agree_on_the_sign": "yes"}, "the wurtzite phase's gap, in eV": {"r²SCAN+rVV10": -0.72, "r²SCAN": -0.75, "PBEsol": -0.66, "LDA": -0.59, "HSE06": -0.77, "methods_agree_on_the_sign": "yes"}, "the wurtzite phase's last filled and first empty levels, in eV": {"HSE06": [0.5, -0.28]}}, "phases": {"wurtzite": {"search": "PET-MAD relaxed 51 starts, of which 51 kept this phase, and r²SCAN+rVV10 refined 2.", "r²SCAN+rVV10": {"a_A": 3.329, "c_A": 5.098, "c_over_a": 1.531, "mean_u": 0.3964, "least_and_most_buckling_of_a_column_A": [0.2, 0.69], "volume_per_cation_site_A3": 24.47, "by_element": {"Al": {"coordination": 4.0, "bond_A": 1.918, "bader_charge_e": 2.48}, "Sc": {"coordination": 4.0, "bond_A": 2.095, "bader_charge_e": 1.88}, "La": {"coordination": 4.0, "bond_A": 2.339, "bader_charge_e": 1.79}, "N": {"coordination": 3.6, "bond_A": 1.971, "bader_charge_e": -2.22}}}, "r²SCAN": {"a_A": 3.334, "c_A": 5.114}, "PBEsol": {"a_A": 3.333, "c_A": 5.075}, "LDA": {"a_A": 3.308, "c_A": 5.025}, "gap_eV": {"r²SCAN+rVV10": 2.98, "r²SCAN": 3.0, "PBEsol": 2.53, "LDA": 2.55, "HSE06": 3.81}}, "layered hexagonal (held flat)": {"r²SCAN+rVV10": {"a_A": 3.525, "c_A": 4.396, "c_over_a": 1.247, "mean_u": 0.5, "least_and_most_buckling_of_a_column_A": [0.0, 0.0], "volume_per_cation_site_A3": 23.66, "by_element": {"Al": {"coordination": 4.3, "bond_A": 1.977, "bader_charge_e": 2.5}, "Sc": {"coordination": 4.7, "bond_A": 2.128, "bader_charge_e": 1.88}, "La": {"coordination": 4.8, "bond_A": 2.355, "bader_charge_e": 1.76}, "N": {"coordination": 4.2, "bond_A": 2.034, "bader_charge_e": -2.23}}}, "r²SCAN": {"a_A": 3.536, "c_A": 4.399}, "PBEsol": {"a_A": 3.526, "c_A": 4.381}, "LDA": {"a_A": 3.498, "c_A": 4.338}, "gap_eV": {"r²SCAN+rVV10": 1.54, "r²SCAN": 1.56, "PBEsol": 1.19, "LDA": 1.13, "HSE06": 2.26}, "last_filled_and_first_empty_levels'_shifts_from_the_wurtzite_phase_eV": {"HSE06": [0.78, -0.76]}}, "rock salt": {"search": "PET-MAD relaxed 51 starts, of which 51 kept this phase, and r²SCAN+rVV10 refined 3.", "r²SCAN+rVV10": {"a_A": 4.389, "volume_per_cation_site_A3": 21.14, "by_element": {"Al": {"coordination": 4.9, "bond_A": 2.022, "bader_charge_e": 2.5}, "Sc": {"coordination": 5.3, "bond_A": 2.184, "bader_charge_e": 1.89}, "La": {"coordination": 5.5, "bond_A": 2.421, "bader_charge_e": 1.77}, "N": {"coordination": 4.7, "bond_A": 2.079, "bader_charge_e": -2.24}}}, "r²SCAN": {"a_A": 4.41}, "PBEsol": {"a_A": 4.362}, "LDA": {"a_A": 4.324}, "gap_eV": {"r²SCAN+rVV10": 1.59, "r²SCAN": 1.72, "PBEsol": 0.98, "LDA": 0.91, "HSE06": 2.33}, "last_filled_and_first_empty_levels'_shifts_from_the_wurtzite_phase_eV": {"HSE06": [0.54, -0.93]}}, "zinc blende": {"search": "PET-MAD relaxed 51 starts, of which 51 kept this phase, and r²SCAN+rVV10 refined 2.", "r²SCAN+rVV10": {"a_A": 4.624, "volume_per_cation_site_A3": 24.71, "by_element": {"Al": {"coordination": 4.0, "bond_A": 1.922, "bader_charge_e": 2.48}, "Sc": {"coordination": 4.0, "bond_A": 2.084, "bader_charge_e": 1.86}, "La": {"coordination": 4.0, "bond_A": 2.332, "bader_charge_e": 1.77}, "N": {"coordination": 3.6, "bond_A": 1.973, "bader_charge_e": -2.21}}}, "r²SCAN": {"a_A": 4.632}, "PBEsol": {"a_A": 4.622}, "LDA": {"a_A": 4.584}, "gap_eV": {"r²SCAN+rVV10": 2.67, "r²SCAN": 2.7, "PBEsol": 2.26, "LDA": 2.26, "HSE06": 3.45}, "last_filled_and_first_empty_levels'_shifts_from_the_wurtzite_phase_eV": {"HSE06": [-0.01, -0.37]}}}, "r²SCAN+rVV10_structure_of_the_wurtzite_phase": {"cell_A": [[9.988, 0.0, 0.0], [0.0, 11.533, 0.0], [0.0, 0.0, 10.197]], "fractional_positions": {"Al": "0.9977 0.0088 0.0000; 0.1616 0.2368 0.0161; 0.9968 0.1523 0.2538; 0.9942 0.9987 0.4990; 0.1552 0.2420 0.4967; 0.9969 0.1453 0.7482; 0.1639 0.9300 0.2508; 0.9976 0.4980 0.5139; 0.9959 0.6731 0.7513; 0.1613 0.9220 0.7512; 0.3374 0.1689 0.2631; 0.5091 0.4069 0.2736; 0.5106 0.2425 0.5009; 0.3332 0.4924 0.0264; 0.4988 0.7645 0.9992; 0.5090 0.9248 0.2553; 0.5092 0.7581 0.5019; 0.4986 0.9155 0.7432; 0.8365 0.2361 0.0123; 0.6652 0.1614 0.2561; 0.6714 0.9967 0.5022; 0.8342 0.2313 0.4991; 0.6713 0.1513 0.7443; 0.8256 0.9289 0.2520; 0.6736 0.5065 0.5017; 0.8330 0.7556 0.5199; 0.6662 0.6861 0.7403; 0.8358 0.9244 0.7454", "Sc": "0.1666 0.3997 0.2421; 0.9994 0.4959 0.0131; 0.1688 0.7588 0.9732; 0.1693 0.7559 0.5208; 0.3235 0.0012 0.0103; 0.4921 0.2505 0.9916; 0.3342 0.9959 0.4761; 0.3318 0.1515 0.7321; 0.5000 0.4173 0.7148; 0.3426 0.6820 0.2285; 0.3343 0.5052 0.4705; 0.3526 0.6701 0.7561; 0.6637 0.0033 0.9907; 0.8305 0.4020 0.2575; 0.8293 0.7695 0.9790; 0.6632 0.6800 0.2611", "La": "0.1834 0.4047 0.7626; 0.0012 0.6900 0.2563; 0.8282 0.3956 0.7468; 0.6457 0.5119 0.9987", "N": "0.9954 0.9973 0.1904; 0.1648 0.2193 0.2012; 0.9960 0.1580 0.4381; 0.1504 0.4066 0.4582; 0.0004 0.9898 0.6854; 0.1481 0.2187 0.6782; 0.0001 0.1688 0.9421; 0.1761 0.4032 0.0078; 0.9965 0.4938 0.2122; 0.1870 0.7854 0.1733; 0.9910 0.6648 0.4867; 0.1459 0.9191 0.4344; 0.0039 0.5175 0.7025; 0.1640 0.7567 0.7296; 0.9941 0.6662 0.9442; 0.1509 0.9364 0.9338; 0.3393 0.0065 0.2268; 0.5026 0.2494 0.2074; 0.3352 0.1808 0.4511; 0.5184 0.4069 0.4626; 0.3302 0.9782 0.6843; 0.5176 0.2341 0.6869; 0.3164 0.1682 0.9403; 0.4576 0.4133 0.9206; 0.3531 0.4910 0.2184; 0.5072 0.7755 0.1825; 0.3464 0.6880 0.4393; 0.5213 0.9132 0.4396; 0.3422 0.5169 0.6666; 0.5122 0.7639 0.6839; 0.3505 0.6537 0.9722; 0.4856 0.9151 0.9302; 0.6635 0.0069 0.1987; 0.8328 0.2236 0.1987; 0.6679 0.1586 0.4429; 0.8337 0.4075 0.4756; 0.6641 0.9926 0.6937; 0.8358 0.2028 0.6791; 0.6763 0.1749 0.9315; 0.8369 0.3956 0.9860; 0.6583 0.4991 0.2325; 0.8114 0.7792 0.1818; 0.6749 0.6736 0.4638; 0.8336 0.9162 0.4453; 0.6584 0.5277 0.6937; 0.8349 0.7616 0.7071; 0.6504 0.7000 0.9243; 0.8443 0.9413 0.9287"}}, "run_times": ["one phase's search with PET-MAD, and its r²SCAN+rVV10 relaxations in our DFT code, 6 runs (96 atoms): 180 to 285 s each on 8 vCPUs (AMD EPYC).", "one route's r²SCAN+rVV10 relaxations and elastic bands in our DFT code, with starts and steps from PET-MAD (96 atoms): 858 s on 8 vCPUs (AMD EPYC).", "r²SCAN+rVV10 single points in our DFT code, with a search for lower electronic states and Bader charges (96 atoms): 417 s on 16 vCPUs (AMD EPYC).", "the phases, bands and saddle relaxed again in r²SCAN, in our DFT code, with steps from PET-MAD (96 atoms): 418 s on 8 vCPUs (AMD EPYC).", "r²SCAN single points in our DFT code, with a search for lower electronic states (96 atoms): 142 s on 16 vCPUs (AMD EPYC).", "the phases, bands and saddle relaxed again in PBEsol, in our DFT code, with steps from PET-MAD (96 atoms): 568 s on 8 vCPUs (AMD EPYC).", "PBEsol single points in our DFT code, with a search for lower electronic states (96 atoms): 63 s on 16 vCPUs (Intel Xeon).", "the phases, bands and saddle relaxed again in LDA, in our DFT code, with steps from PET-MAD (96 atoms): 505 s on 8 vCPUs (AMD EPYC).", "LDA single points in our DFT code, with a search for lower electronic states (96 atoms): 51 s on 16 vCPUs (AMD EPYC).", "HSE06 single points in our DFT code, with a search for lower electronic states (96 atoms): 37 s on one H200."]}